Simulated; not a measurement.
{"formula": "RbDyS2", "space_group": "R-3m", "property": "point defect", "of": {"defect": "Zr on Dy's site"}, "method": {"name": "HSE06 supercell at one k-point, with the atoms held where r²SCAN+rVV10 left them after a search in PBEsol, and corrected for its size", "program": "VASP 6.6.1, with our DFT code for the band gap and the permittivities, and pydefect 0.10.1 for the correction"}, "notes": ["Charges from +1 to −3 were calculated, in a supercell of 48 atoms whose images lie 11.3 Å apart. There, at one mean-value k-point, away from Γ, VASP relaxed 18 defect structures with PBEsol, and then, with r²SCAN+rVV10, the best at each charge that the defect held. A relaxation stops, often at its first step in the second functional, once it is predicted to gain under 4 meV more in the first or 8 meV in the second, and that gain is counted. One that runs out of steps may have up to 50 meV left. The size correction (after Kumagai and Oba) uses a static permittivity of 7.3 to 13.0 by axis.", "VASP then ran HSE06 on four of the defect's structures and on the perfect cell, with the atoms held. Those are the states that were stable in r²SCAN or might become so, with any other spin that lay lowest in PBEsol but that neither of the two could hold, and the hybrid hasn't tested any other charge. The valence-band top is the perfect cell's highest level, moved by r²SCAN's step from its k-point to the true top, and the gap of 3.2 eV is HSE06's by our DFT code. The 4f electrons of Dy are held in the core, so any band edge, level or trapping that they would bring is left out.", "Where Zr has a partly filled d or f shell, its levels are less sure, since its structures and spins come from semilocal functionals, and a hybrid too can misplace such a shell.", "Only the nearest neighbours are listed, so longer bonds may be left out.", "The remaining notes are on the crystal's structure and ground state.", "Dy is calculated as trivalent, with its 4f electrons held in the core, so their moment and levels are left out. Its PAW file is pslibrary's, regenerated with an added f projector that was set by agreement with VASP.", "The gap in r²SCAN+rVV10 is usually too narrow, but the 4f levels that are left out, above all Pr's and Tb's, can really lie inside a wide gap, and make the real one narrower still."], "caution": "Some of these results are doubtful; see the notes after them.", "structure": {"cell": {"a": 4.036, "c": 22.828}, "sites": [["Rb", "3a", 0, 0, 0], ["Dy", "3b", 0, 0, 0.5], ["S", "6c", 0, 0, 0.2312]], "relaxed_in": "r²SCAN+rVV10", "starting_structure": "a measured one from the Crystallography Open Database"}, "values": {"host_band_gap_eV": 3.19, "stable_charges": [1, 0], "further_charges_may_be_stable": true, "transition_levels": [{"charges": "+1/0", "above_valence_band_eV": 2.69, "below_conduction_band_eV": 0.5}]}, "ground_state": {"method": "r²SCAN+rVV10", "program": "our DFT code", "energy_above_hull_meV_per_atom": 0, "magnetic_order_without_4f_moments": "none"}, "notes_on_the_results": {"notes": ["As the Fermi level rises through the gap, the defect's charge goes from +1 to 0. (+1/0) lies 2.69 eV above the valence-band top and 0.50 eV below the conduction-band bottom. No negative state was found to be stable in the gap (but no starting structure put a second electron into the first one's distortion).", "Counting from the valence-band top, the study from r²SCAN+rVV10's energies, in the same gap, has (+1/0) at 2.45 eV. That study's energy at a charge of 0 isn't plain r²SCAN's, whose self-interaction tends to spread a carrier. The trapped electron's energy is taken from its orbital, as calculated in the same structure without that carrier.", "At a charge of +1, it has 6 S at 2.61 Å, where Dy had 6 S at 2.76 Å. At a charge of 0, with one unpaired electron and 79% of the atoms' spin on one Zr, it has 6 S at 2.65 to 2.69 Å, where Dy had 6 S at 2.76 Å.", "With self-interaction taken out, the study in r²SCAN traps an electron 0.74 eV from the conduction-band bottom, at a charge of 0. Methods can differ by half an eV or more on such a carrier, even on one structure.", "HSE06 often makes so wide a gap too narrow, by a few tenths of an eV or, in the widest, by over 2 eV, so levels may lie further from one edge or both than is given, and one just inside the true gap may be missed."], "on_the_method": {"known_error": "Twenty donors' levels were 0.13 eV from measured ones on average, but the eight deeper than 0.1 eV were 0.3 off and the worst 1.2."}}, "run_times": {"this_property": ["Our DFT code, r²SCAN single point, 2 runs (4 atoms): 5 s (100 k-points) and 6 s (432 k-points) on 4 vCPUs (AMD EPYC).", "Our DFT code, r²SCAN single point with band energies, 3 runs (4 atoms): from 5 s (100 k-points, bands at 8 k-points) to 6 s (196 k-points, bands at 4 k-points) on 4 vCPUs (AMD EPYC), summing to 17 s.", "Our DFT code, HSE06 single point (4 atoms, 100 k-points): 11 s on 16 vCPUs (AMD EPYC).", "Our DFT code, r²SCAN DFPT Γ-point phonons, permittivity and Born charges with their ground state (4 atoms, 100 k-points, 240-point k-mesh for the field's response in a reduced basis, 1,400-point k-mesh for the sum of the electric susceptibility): 2.7 min on 4 vCPUs (AMD EPYC).", "pydefect, finite-size charge corrections, 28 runs: 2 to 3 s each on 4 vCPUs (AMD EPYC), summing to 65 s.", "Its runs, timed or not, include those on the perfect crystal, and the semilocal search for the defect's structures."]}}